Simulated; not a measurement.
{"formula": "HgSe", "space_group": "F-43m", "property": "the elastic constants, and the bulk, shear and Young's moduli", "method": {"name": "small strains, starting from the crystal as relaxed in PBE", "program": "our DFT code", "run_in": "PBE", "as_run": ["Our DFT code strained the relaxed crystal, in PBE."], "in_general": "The cell is strained slightly along each independent direction, its atoms are relaxed, and the elastic constants are read from the stresses, in the ground state's own method and magnetic order. The moduli are Hill's means for a dense polycrystal at 0 K. They say how a perfect crystal gives at first, and nothing of when it yields or breaks. Our DFT code, VASP or ABINIT gives the forces and stresses, and our own scripts fit the constants to them. Outside our DFT code they also relax the atoms, and they correct VASP's stress for its cutoff."}, "notes": ["Our DFT code strained the relaxed crystal, in PBE."], "values": {"bulk_modulus_in_GPa": 42, "shear_modulus_in_GPa": 14, "Young's_modulus_in_GPa": 38}, "structure": {"cell": {"a": 6.26}, "sites": [["Hg", "4a", 0, 0, 0], ["Se", "4c", 0.25, 0.25, 0.25]], "relaxed_in": "PBE", "starting_structure": "a measured one from the Crystallography Open Database"}, "notes_on_the_results": {"notes": ["Elastic constants in GPa (atoms relaxed under strains of about 2%): C₁₁ = 52.3, C₁₂ = 37.6, C₄₄ = 21.3.", "A polycrystal, by Hill's mean: bulk modulus 42.5 GPa, shear modulus 13.9 GPa, Young's modulus 37.6 GPa, Poisson's ratio 0.35."]}, "run_times": {"this_calculation": ["Our DFT code, PBE relaxation in a fixed cell for the elastic constants, 2 runs (2 atoms, 19×19×19 k-mesh, 3 steps): 22 to 25 s each on 16 vCPUs (Intel Xeon)."]}}